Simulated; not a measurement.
{"formula": "Sr2HIO6", "space_group": "P1", "property": "refractive index and optical absorption", "method": {"name": "r²SCAN by independent particles, moved to HSE06's gap, without excitons, local fields, phonons or spin–orbit coupling", "program": "dft", "known_error": "In our tests on 54 crystals with direct gaps over 1.2 eV, it missed the refractive index measured below the gap by 3% on average, while Abbe numbers were about a quarter too high, and absorption near the edge was often only half the measured."}, "notes": ["If p, d or f levels of I form a band edge, spin–orbit coupling mixes them, which can brighten a weak or forbidden transition, though not one that parity forbids, and can shrink the spread between polarisations.", "The remaining notes are on the crystal's structure and ground state.", "The gap in r²SCAN is typically 20 to 30% too narrow, by our tests."], "values": {"refractive_index_at_long_wavelengths": 1.8, "electronic_permittivity": 3.22, "refractive_index_at_589_nm": 1.82, "refractive_index_at_589_nm_by_polarisation": {"at 34° from c": 1.8, "at 33° from b": 1.82, "at 42° from a": 1.84}, "birefringence_at_long_wavelengths": 0.041, "birefringence_at_589_nm": 0.044, "abbe_number": 47, "onset_of_direct_absorption_at_1_per_μm_eV": 4.84, "onset_above_band_gap_eV": 0.43, "onset_of_direct_absorption_at_10_per_μm_eV": 5.52, "direct_absorption_at_589_nm_per_μm": 0, "efficiency_of_an_ideal_solar_cell_0.5_μm_thick_by_direct_absorption_percent": 0.0}, "structure": {"cell": {"a": 5.353, "b": 5.74, "c": 5.742, "alpha": 61.59, "beta": 64.72, "gamma": 61.97}, "sites": [["Sr", "1a", 0, 0, 0], ["Sr", "1a", 0.4774, 0.5414, 0.5203], ["H", "1a", 0.8507, 0.5566, 0.9596], ["I", "1a", 0.2387, 0.268, 0.2614], ["O", "1a", 0.0173, 0.5524, 0.4136], ["O", "1a", 0.0473, 0.5478, 0.9332], ["O", "1a", 0.4044, 0.0325, 0.549], ["O", "1a", 0.449, 0.0098, 0.0765], ["O", "1a", 0.518, 0.4483, 0.0382], ["O", "1a", 0.9284, 0.1371, 0.4152]], "relaxed_in": "r²SCAN", "starting_structure": "a calculated one from the Alexandria database"}, "ground_state": {"method": "r²SCAN", "program": "dft", "energy_above_hull_meV_per_atom": 19, "magnetic_order": "none"}, "notes_on_the_results": {"notes": ["Every transition is moved up by 1.17 eV, which makes the least direct gap 4.41 eV, as in HSE06. That is also its band gap.", "The transition across r²SCAN's least direct gap, at Γ, is forbidden or nearly so: its Kane energy 2|p|²/m is under 0.01 eV. The first transition at that point whose mean Kane energy is 1 eV or more lies 0.83 eV higher.", "Direct absorption that is under 1 per μm, but can still matter in a thick piece, begins at the least direct gap of 4.41 eV.", "Some polarisation reaches 1 per μm at 4.80 eV, and at 5.05 eV all of them do, a spread of 0.25 eV. The first polarisation lies at 14° from a and the last nearly perpendicular to the ab plane, 86° apart.", "Up to 11 eV, the mean ε₂, smoothed by 0.1 eV, has peaks of 1.6 at 6.6 eV and 6.9 at 10.8 eV.", "The onsets share the error of HSE06's gap. In our tests on crystals other than halides to which it gave 4 to 6 eV, HSE06 missed 14 measured band gaps by 0.4 eV on average, nearly always too narrow, and 28 edges of absorption by as much, either way."]}, "run_times": {"this_property": ["HSE06 single point with band energies (10 atoms, 60 k-points, bands at 6 k-points): 26 s on 16 vCPUs (Intel Xeon).", "r²SCAN single point with independent-particle optics (10 atoms, 150 k-points, 77 bands, k·p interpolation between the k-points): 69 s on 4 vCPUs (Intel Xeon).", "r²SCAN single point with independent-particle optics (10 atoms, 150 k-points, 1 k-point for the optics, 27 empty bands): 45 s on 4 vCPUs (Intel Xeon).", "Together these used 15 vCPU-minutes."]}}